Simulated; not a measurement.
{"formula": "K3Np2PuTe6", "space_group": "C2/m", "property": "magnetic ground state among collinear orders", "method": {"name": "r²SCAN+rVV10", "program": "dft", "known_error": "On compounds of Ce, Yb and the actinides in our tests, it told rightly whether a magnet has a net moment or is an antiferromagnet in 29 of 41, and gave moments to 30 of 43 that have no magnetic order."}, "notes": ["The moments are spins alone, and a site's is that within a sphere whose radius is about 0.4 of its atom's shortest bond.", "A label such as Te1 counts that element's sites, in the structure's order.", "The values with spin–orbit coupling rest on a further run, with no atom moved and the spins started along c. All the others leave it out. A small change in an actinide's spin doesn't show that the coupling matters little.", "A partly filled 5f shell has several states in r²SCAN, and a calculation can end in one that is up to 0.1 eV per atom above the lowest, with another gap and another ranking of the magnetic orders.", "The moments on neptunium and plutonium are the spins alone, without the orbital moment, which opposes the spin and is usually as large or larger. The real moments on neptunium and plutonium, and their order, may be quite different, or they may vanish. With five 5f electrons plutonium's real moment is about 1 μB at most, and with six it is zero, so a larger spin here doesn't mean a larger real moment.", "This is the lowest state found from 13 collinear starts.", "With moments on an open 5f shell, the gap in r²SCAN+rVV10 was typically one to two thirds of HSE06's in our tests, both without spin–orbit coupling, which may narrow them.", "With spin–orbit coupling a gap in r²SCAN+rVV10 is usually too narrow, so it needn't be nearer the real one than the gap without."], "values": {"magnetic_order": "ferromagnetic", "kind_of_order_is_decided_in_this_method": null, "net_moment_μB_per_formula_unit": 13.0, "magnetisation_T": 0.34, "site_moments_μB": {"Np": 3.83, "Pu": 5.03, "Te1": -0.07, "Te2": -0.06}, "with_spin_orbit": {"sizes_of_spin_moments_μB": {"Np": 3.69, "Pu": 4.86}, "net_spin_moment_μB_per_formula_unit": 12.63}, "without_it_on_the_same_k_points": {"sizes_of_spin_moments_μB": {"Np": 3.83, "Pu": 5.03}, "net_spin_moment_μB_per_formula_unit": 13.0}, "list_of_orders": null}, "structure": {"cell": {"a": 7.942, "b": 13.736, "c": 8.487, "beta": 108.17}, "sites": [["K", "2a", 0, 0, 0], ["K", "4g", 0, 0.3328, 0], ["Np", "4h", 0, 0.1665, 0.5], ["Pu", "2d", 0, 0.5, 0.5], ["Te", "4i", 0.2391, 0, 0.7161], ["Te", "8j", 0.2381, 0.3337, 0.7156]], "relaxed_in": "r²SCAN+rVV10", "starting_structure": "a calculated one from the Alexandria database"}, "ground_state": {"method": "r²SCAN+rVV10", "program": "dft", "energy_above_hull_meV_per_atom": 0}, "notes_on_the_results": {"notes": ["The runs that ranked the magnetic orders may have filled the f orbitals differently, so their differences in energy aren't given. Another order may be as low or lower, so the one that is given isn't established.", "A run with spin–orbit coupling can settle in several states, so it was started both afresh and from the saved density of a run without the coupling. The two ended 4 meV per Np or Pu atom apart, which is too close to rank. The values with the coupling are those of the start from the density, and the fresh start had a gap of 0.33 eV. These starts can't rule out a still lower state. Each run that read the density was on the DFT code, and its time includes a repeat of the run that saved it."]}}